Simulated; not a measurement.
{"formula": "C6H14O6", "space_group": "P2_1", "property": "band gap under pressure", "method": {"name": "r²SCAN+rVV10, from cells of slightly less and more volume with the shape and atoms relaxed, at 0 K", "program": "dft", "known_error": "In our tests of r²SCAN on nine mostly stiff crystals without moments, the gap's dE/d ln V was on average 1.0 eV from the measured one and its dE/dP 7 meV per GPa, though a soft crystal's error per GPa can be many times that."}, "notes": ["Its molecules, chains or layers are only weakly bound to one another, so the modulus, and any slope per GPa, is rough.", "The remaining notes are on the crystal's structure and ground state.", "In a crystal of molecules, the gap in r²SCAN+rVV10 was typically 35 to 45% narrower than by G₀W₀ in our tests."], "values": {"gap_slope_with_pressure_meV_per_GPa": 119, "gap_slope_with_log_volume_eV": -2.68, "least_direct_gap_slope_with_log_volume_eV": -3.6, "hydrostatic_bulk_modulus_GPa": 22.5}, "structure": {"cell": {"a": 4.826, "b": 18.212, "c": 4.911, "beta": 118.12}, "sites": [["C", "2a", 0.0824, 0, 0.3153], ["C", "2a", 0.0812, 0.1392, 0.3671], ["C", "2a", 0.1251, 0.8615, 0.3388], ["C", "2a", 0.2455, 0.2104, 0.3669], ["C", "2a", 0.2545, 0.0721, 0.3358], ["C", "2a", 0.2836, 0.9332, 0.3357], ["H", "2a", 0.0831, 0.1359, 0.5911], ["H", "2a", 0.1306, 0.4986, 0.9085], ["H", "2a", 0.1432, 0.9757, 0.742], ["H", "2a", 0.1258, 0.8563, 0.5619], ["H", "2a", 0.1054, 0.2564, 0.3783], ["H", "2a", 0.2368, 0.3069, 0.978], ["H", "2a", 0.2633, 0.8162, 0.318], ["H", "2a", 0.2798, 0.6175, 0.0577], ["H", "2a", 0.2777, 0.0772, 0.1247], ["H", "2a", 0.2918, 0.5457, 0.4478], ["H", "2a", 0.462, 0.1927, 0.1171], ["H", "2a", 0.4761, 0.2121, 0.5723], ["H", "2a", 0.5052, 0.9356, 0.5527], ["H", "2a", 0.53, 0.9067, 0.116], ["O", "2a", 0.0192, 0.4953, 0.4576], ["O", "2a", 0.1874, 0.3585, 0.9086], ["O", "2a", 0.24, 0.6403, 0.861], ["O", "2a", 0.2758, 0.2201, 0.0939], ["O", "2a", 0.348, 0.9376, 0.082], ["O", "2a", 0.4423, 0.5733, 0.4027]], "relaxed_in": "r²SCAN+rVV10", "starting_structure": "a measured one from the Crystallography Open Database"}, "ground_state": {"method": "r²SCAN+rVV10", "program": "dft", "energy_above_hull_meV_per_atom": 179, "band_gap_eV": 5.84, "magnetic_order": "none"}, "notes_on_the_results": {"notes": ["With 2% less and more volume (steps of 0.02 in ln V), and the shape and atoms relaxed, the pressure changes by +0.48 and −0.42 GPa, which is a bulk modulus of 22.5 GPa. Each 1% of volume changes a by 0.17%, b by 0.28% and c by 0.55%, and the angles too.", "The r²SCAN+rVV10 gap changes by +55 meV when squeezed and by −53 meV when stretched, so dE/d ln V is −2.68 eV and dE/dP is 118.8 meV per GPa.", "The least direct gap changes by +72 meV when squeezed and by −72 meV when stretched, so its dE/d ln V is −3.60 eV and its dE/dP is 159.7 meV per GPa."]}, "run_times": {"this_property": ["r²SCAN+rVV10 relaxation in a fixed cell, 9 runs (52 atoms, 128 k-points): from 38 s (4 steps) to 2.2 min (7 steps) on 16 vCPUs, summing to 13 min.", "r²SCAN+rVV10 single point with band energies, 3 runs (52 atoms, 24 k-points, bands at 49 k-points): 16 to 19 s each on 16 vCPUs (Intel Xeon), summing to 52 s.", "Together these used 3.7 vCPU-hours."]}}